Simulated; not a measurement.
{"material": "ZrO2 with La on 3.12% of the cation sites and Cl on 1.56% of the anion sites, stress-free", "wanted": "its permittivity, stiffness and piezoelectric constants", "series": ["ZrO2 with 1 La on cation sites and 1 X on anion sites, in a cell of 32 formula units, stress-free: the element X changes", "Fluorite oxides with 1 La on cation sites and 1 Cl on anion sites, in a cell of 32 formula units, stress-free: the host changes", "ZrO2 with 1 X on cation sites and 1 Cl on anion sites, in a cell of 32 formula units, stress-free: the element X changes", "ZrO2 with n La on cation sites and n Cl on anion sites, in a cell of 32 formula units, stress-free: the number n changes"], "method": "Plane-wave PAW DFT in our DFT code, at 0 K, in a neutral periodic cell of 32 formula units, Zr31LaO63Cl, with a smooth cutoff centred at 570 eV (510 in HSE06). Structures were searched with the learned potential PET-MAD, and relaxed on the forces of r²SCAN+rVV10. The cations are in one fixed quasi-random arrangement. Vacancies and guest anions are on the lowest sites that a search of each stress-free phase found. The search for the tetragonal phase leans against forms in which Hf and Zr lose their eighth bond, so such a form can lie lower. The cell's edges are relaxed and its angles held, but for the monoclinic one. Values in r²SCAN, PBEsol, LDA and HSE06 are each relaxed again in that functional, on its own lattice. Gaps are between the last filled and the first empty level on four k-points that include Γ, after a search for lower electronic states. Optical permittivities and Born charges are by perturbation theory, on k-points that our DFT code refines. The ions' harmonic response, the stiffness and the Berry phases are by finite differences on the k-point (¼, ¼, ¼), and in HSE06 on those four points.", "definitions": "Permittivities are relative and at fixed strain, stiffnesses are at fixed field, and piezoelectric constants are the proper ones. All are those of one domain, with no part from moving walls, hopping defects or a change of phase. Axes 1, 2 and 3 are x, y and z, which lie along or near each cell's a, b and c. In the polar phase a is the long axis, and c points along the polarisation as counted from the fluorite structure. The tetragonal phase has a cell like the fluorite's, and its fourfold axis is that of its largest shift, which is usually a. d33f is along c, with the plane across it clamped. A mean is a third of the trace. The effective polar frequency is that at which one vibration with all the Born charges' strength would give the ions' part of the permittivity. The shifts are means along axis 3, for a field or a strain along it, and linearity is tested only there. Coordinations are Hoppe's effective ones.", "known_errors": ["Mean errors of r²SCAN+rVV10 against measurements at room temperature, with marks that were set beforehand: monoclinic and polar fluorites' static permittivity, 17% on 4 values (mark 25%); bulk yttria-stabilised zirconia's static permittivity, 21% on 4 values (mark 20%) and 44% on 1 change with doping, which misses; doped tetragonal and cubic films' static permittivity, 41% on 6 values (mark 25%), which misses; yttria-stabilised zirconia's optical permittivity, 9% on 1 value (mark 10%).", "For HfO2 and its alloys alone, the sizes were off by these amounts: static permittivity −31 to +145% (8 values).", "For ZrO2 and its alloys alone, the sizes were off by these amounts: static permittivity −11 to +27% (6 values); optical permittivity +9% (1 value).", "Laboratories differ by up to about half on these permittivities. Stiffnesses, piezoelectric constants, strained films and uncompensated vacancies weren't checked against measurements.", "Against denser k-meshes, in one or two doped cells, the semilocal permittivities, stiffnesses and e33 moved by 0.2% at most, and the shears' e by under 2%, but the one k-point splits tetragonal HfO2's two equal principal values by up to 6%.", "In 16 polar cells VASP, along our DFT code's patterns of shifts, differed on average by 2.9% in the ions' part of ε33, 3.7% in e33 and 0.6% in C33.", "In 3 doped hafnias, the standard deviation between two or three quasi-random arrangements was 0 to 2% in the monoclinic phase's mean static permittivity, 1 to 5% in the polar one's, 18 to 39% in the tetragonal one's and 7 to 43% in e33.", "In 5 doped zirconias, the standard deviation between two or three quasi-random arrangements was 0 to 1% in the monoclinic phase's mean static permittivity, 1 to 10% in the polar one's, 2 to 7% in the tetragonal one's and 3 to 32% in e33."], "doubts": ["Some of these results are doubtful; see the notes after them."], "phases": {"polar orthorhombic (Pca2₁)": {"mean_static_permittivity": {"r²SCAN+rVV10": 25.7, "r²SCAN": 26.6, "PBEsol": 27.0, "LDA": 25.1, "HSE06": 25.6}, "static_permittivity_11_22_33": {"r²SCAN+rVV10": [22.0, 27.8, 27.2], "r²SCAN": [22.5, 29.0, 28.3], "PBEsol": [23.2, 29.8, 28.1], "LDA": [21.7, 27.6, 26.0], "HSE06": [21.6, 27.8, 27.3]}, "mean_optical_permittivity": {"r²SCAN+rVV10": 5.07, "r²SCAN": 5.05, "PBEsol": 5.54, "LDA": 5.52, "HSE06": 4.69}, "e33_C_per_m2": {"r²SCAN+rVV10": -1.64, "r²SCAN": -1.49, "PBEsol": -1.56, "LDA": -1.76, "HSE06": -1.46}, "e31_C_per_m2": {"r²SCAN+rVV10": -1.81, "r²SCAN": -2.14, "PBEsol": -1.71, "LDA": -1.33, "HSE06": -2.26}, "e32_C_per_m2": {"r²SCAN+rVV10": -1.9, "r²SCAN": -1.92, "PBEsol": -1.8, "LDA": -1.72, "HSE06": -1.85}, "e15_C_per_m2": {"r²SCAN+rVV10": -0.29, "r²SCAN": -0.36, "PBEsol": -0.29, "LDA": -0.21, "HSE06": -0.39}, "e24_C_per_m2": {"r²SCAN+rVV10": 0.67, "r²SCAN": 0.66, "PBEsol": 0.71, "LDA": 0.71, "HSE06": 0.57}, "d33_pm_per_V": {"r²SCAN+rVV10": -2.7, "r²SCAN": -2.0, "PBEsol": -2.6, "LDA": -3.6, "HSE06": -1.8}, "d31_pm_per_V": {"r²SCAN+rVV10": -3.2, "r²SCAN": -4.9, "PBEsol": -3.0, "LDA": -1.2, "HSE06": -5.6}, "d32_pm_per_V": {"r²SCAN+rVV10": -3.2, "r²SCAN": -3.0, "PBEsol": -3.1, "LDA": -2.9, "HSE06": -2.5}, "d15_pm_per_V": {"r²SCAN+rVV10": -3.5, "r²SCAN": -4.6, "PBEsol": -3.6, "LDA": -2.3, "HSE06": -5.2}, "d24_pm_per_V": {"r²SCAN+rVV10": 7.9, "r²SCAN": 8.0, "PBEsol": 9.1, "LDA": 8.5, "HSE06": 6.6}, "d33f_pm_per_V": {"r²SCAN+rVV10": -4.64, "r²SCAN": -4.19, "PBEsol": -4.55, "LDA": -5.02, "HSE06": -3.94}, "C11_C22_C33_GPa": {"r²SCAN+rVV10": [351, 364, 356], "r²SCAN": [325, 362, 360], "PBEsol": [341, 353, 346], "LDA": [378, 370, 355], "HSE06": [319, 376, 374]}, "C23_C13_C12_GPa": {"r²SCAN+rVV10": [121, 100, 139], "r²SCAN": [120, 91, 126], "PBEsol": [120, 102, 138], "LDA": [127, 118, 159], "HSE06": [123, 87, 123]}, "C44_C55_C66_GPa": {"r²SCAN+rVV10": [85, 84, 117], "r²SCAN": [83, 77, 111], "PBEsol": [79, 79, 111], "LDA": [84, 88, 121], "HSE06": [86, 75, 112]}, "Hill_bulk_and_shear_moduli_GPa": {"r²SCAN+rVV10": [199, 103], "r²SCAN": [191, 99], "PBEsol": [195, 97], "LDA": [212, 104], "HSE06": [192, 101]}, "gap_eV": {"r²SCAN+rVV10": 4.22, "r²SCAN": 4.22, "PBEsol": 3.7, "LDA": 3.71, "HSE06": 5.36}, "lattice_constants_A": {"r²SCAN+rVV10": [5.303, 5.099, 5.113], "r²SCAN": [5.321, 5.11, 5.129], "PBEsol": [5.288, 5.087, 5.1], "LDA": [5.243, 5.053, 5.059], "HSE06": [5.303, 5.096, 5.114]}, "what_explains_them_in_r²SCAN+rVV10": {"volume_per_cation_site_A3": 34.56, "density_g_per_cm3": 6.021, "by_element": {"La": {"coordination": 6.9, "bond_A": 2.398, "bader_charge_e": 2.16, "mean_born_charge_e": 4.34, "shift_against_O_pm_per_MV_per_cm": 0.85, "shift_against_O_pm_per_percent_of_strain": -1.19}, "Zr": {"coordination": 6.7, "bond_A": 2.15, "bader_charge_e": 2.68, "mean_born_charge_e": 5.36, "shift_against_O_pm_per_MV_per_cm": 0.91, "shift_against_O_pm_per_percent_of_strain": -1.2}, "O": {"coordination": 3.4, "bond_A": 2.151, "bader_charge_e": -1.34, "mean_born_charge_e": -2.69}, "Cl": {"coordination": 3.1, "bond_A": 2.502, "bader_charge_e": -0.69, "mean_born_charge_e": -1.16, "shift_against_O_pm_per_MV_per_cm": -0.18, "shift_against_O_pm_per_percent_of_strain": 0.8}}, "largest_shear_stress_that_the_held_shape_leaves_GPa": 1.4, "anions'_mean_polar_shift_A": 0.294, "vacancies'_and_guest_anions'_sites": [{"what": "Cl", "bonded_sites": ["Zr", "Zr", "Zr"], "nearest_dopant_A": 3.5}], "effective_polar_frequency_per_cm": 297, "ions'_part_of_the_permittivity_33": {"linear": 22.2, "between fields of ±1 MV/cm": 22.2}, "with_the_ions_clamped": {"e33_C_per_m2": 0.63, "C33_GPa": 409}, "ions'_part_of_e33_C_per_m2": {"linear": -2.27, "between strains of ±0.5%": -2.27}}}, "tetragonal (P4₂/nmc)": {"mean_static_permittivity": {"r²SCAN+rVV10": 50.6, "r²SCAN": 43.1, "PBEsol": 49.5, "LDA": 42.7, "HSE06": 27.8}, "static_permittivity's_principal_values": {"r²SCAN+rVV10": [19.8, 57.7, 74.4], "r²SCAN": [19.2, 49.8, 60.5], "PBEsol": [22.2, 53.7, 72.6], "LDA": [23.0, 42.4, 62.7], "HSE06": [18.3, 32.1, 33.1]}, "mean_optical_permittivity": {"r²SCAN+rVV10": 5.05, "r²SCAN": 4.97, "PBEsol": 5.51, "LDA": 5.55, "HSE06": 4.59}, "Hill_bulk_and_shear_moduli_GPa": {"r²SCAN+rVV10": [165, 50]}, "gap_eV": {"r²SCAN+rVV10": 4.53, "r²SCAN": 4.55, "PBEsol": 3.96, "LDA": 3.96, "HSE06": 5.72}, "lattice_constants_A": {"r²SCAN+rVV10": [5.273, 5.125, 5.132], "r²SCAN": [5.322, 5.149, 5.147], "PBEsol": [5.25, 5.113, 5.124], "LDA": [5.166, 5.074, 5.085], "HSE06": [5.322, 5.154, 5.137]}, "share_of_Hf_and_Zr_with_eight_bonds_of_those_that_vacancies_allow": {"r²SCAN+rVV10": 0.77, "r²SCAN": 0.42, "PBEsol": 0.65, "LDA": 0.74, "HSE06": 0.19}, "what_explains_them_in_r²SCAN+rVV10": {"volume_per_cation_site_A3": 34.67, "density_g_per_cm3": 6.003, "by_element": {"La": {"coordination": 7.8, "bond_A": 2.413, "bader_charge_e": 2.15, "mean_born_charge_e": 4.25, "shift_against_O_pm_per_MV_per_cm": 3.24}, "Zr": {"coordination": 6.3, "bond_A": 2.144, "bader_charge_e": 2.69, "mean_born_charge_e": 5.41, "shift_against_O_pm_per_MV_per_cm": 3.1}, "O": {"coordination": 3.2, "bond_A": 2.149, "bader_charge_e": -1.35, "mean_born_charge_e": -2.71}, "Cl": {"coordination": 3.8, "bond_A": 2.574, "bader_charge_e": -0.71, "mean_born_charge_e": -1.26, "shift_against_O_pm_per_MV_per_cm": -2.81}}, "largest_shear_stress_that_the_held_shape_leaves_GPa": 0.8, "anions'_mean_tetragonal_shift_along_a_b_c_A": [0.29, 0.04, 0.01], "vacancies'_and_guest_anions'_sites": [{"what": "Cl", "bonded_sites": ["Zr", "Zr", "Zr", "Zr"], "nearest_dopant_A": 6.6}], "effective_polar_frequency_per_cm": 200, "ions'_part_of_the_permittivity_33": {"linear": 66.7, "between fields of ±1 MV/cm": 71.9}}}, "monoclinic (P2₁/c)": {"mean_static_permittivity": {"r²SCAN+rVV10": 20.6, "r²SCAN": 21.0, "PBEsol": 21.5, "LDA": 20.2, "HSE06": 20.1}, "static_permittivity's_principal_values": {"r²SCAN+rVV10": [17.0, 21.3, 23.4], "r²SCAN": [17.4, 21.8, 23.9], "PBEsol": [17.7, 22.1, 24.6], "LDA": [16.6, 20.7, 23.1], "HSE06": [17.0, 20.7, 22.7]}, "mean_optical_permittivity": {"r²SCAN+rVV10": 4.93, "r²SCAN": 4.89, "PBEsol": 5.35, "LDA": 5.34, "HSE06": 4.54}, "Hill_bulk_and_shear_moduli_GPa": {"r²SCAN+rVV10": [164, 91]}, "gap_eV": {"r²SCAN+rVV10": 4.17, "r²SCAN": 4.13, "PBEsol": 3.6, "LDA": 3.63, "HSE06": 5.24}, "lattice_constants_A": {"r²SCAN+rVV10": [5.28, 5.156, 5.278], "r²SCAN": [5.319, 5.18, 5.278], "PBEsol": [5.287, 5.154, 5.259], "LDA": [5.231, 5.111, 5.226], "HSE06": [5.316, 5.178, 5.251]}, "what_explains_them_in_r²SCAN+rVV10": {"angles_deg": [90.0, 90.0, 98.9], "volume_per_cation_site_A3": 35.49, "density_g_per_cm3": 5.863, "by_element": {"La": {"coordination": 6.0, "bond_A": 2.354, "bader_charge_e": 2.13, "mean_born_charge_e": 4.36, "shift_against_O_pm_per_MV_per_cm": 0.64}, "Zr": {"coordination": 6.7, "bond_A": 2.147, "bader_charge_e": 2.68, "mean_born_charge_e": 5.3, "shift_against_O_pm_per_MV_per_cm": 0.59}, "O": {"coordination": 3.4, "bond_A": 2.15, "bader_charge_e": -1.34, "mean_born_charge_e": -2.66}, "Cl": {"coordination": 3.3, "bond_A": 2.578, "bader_charge_e": -0.71, "mean_born_charge_e": -1.21, "shift_against_O_pm_per_MV_per_cm": 0.15}}, "largest_shear_stress_that_the_held_shape_leaves_GPa": 1.0, "vacancies'_and_guest_anions'_sites": [{"what": "Cl", "bonded_sites": ["La", "Zr", "Zr"], "nearest_dopant_A": 2.1}], "effective_polar_frequency_per_cm": 336, "ions'_part_of_the_permittivity_33": {"linear": 16.4, "between fields of ±1 MV/cm": 16.4}}}}, "changes": {"from": "ZrO2, stress-free", "the polar phase's mean static permittivity": {"r²SCAN+rVV10": 0.7, "r²SCAN": 0.8, "PBEsol": 0.6, "LDA": 0.6, "HSE06": 0.8, "methods_agree_on_the_sign": "yes"}, "the polar phase's e33, in C/m²": {"r²SCAN+rVV10": 0.02, "r²SCAN": -0.01, "PBEsol": 0.0, "LDA": 0.02, "HSE06": -0.05, "methods_agree_on_the_sign": "no"}, "the polar phase's d33 with its plane clamped, in pm/V": {"r²SCAN+rVV10": -0.21, "r²SCAN": -0.29, "PBEsol": -0.26, "LDA": -0.26, "HSE06": -0.38, "methods_agree_on_the_sign": "yes"}, "the tetragonal phase's mean static permittivity": {"r²SCAN+rVV10": 1.9, "r²SCAN": -13.7, "PBEsol": -2.0, "LDA": 2.5, "HSE06": -24.5, "methods_agree_on_the_sign": "no"}, "the monoclinic phase's mean static permittivity": {"r²SCAN+rVV10": 0.8, "r²SCAN": 0.9, "PBEsol": 0.9, "LDA": 0.7, "HSE06": 0.9, "methods_agree_on_the_sign": "yes"}}, "r²SCAN+rVV10_structure_of_the_polar_phase": {"cell_A": [[10.606, 0.0, 0.0], [0.0, 10.198, 0.0], [0.0, 0.0, 10.226]], "fractional_positions": {"La": "0.9913 0.0032 0.0008", "Zr": "0.9860 0.9803 0.5200; 0.0170 0.7536 0.7549; 0.0126 0.7601 0.2517; 0.9851 0.4970 0.9928; 0.9827 0.4923 0.5034; 0.0166 0.2574 0.7459; 0.0311 0.3003 0.2421; 0.7613 0.9876 0.7476; 0.7444 0.9782 0.2454; 0.7346 0.7563 0.9978; 0.7333 0.7542 0.4989; 0.7632 0.4869 0.7492; 0.7652 0.4928 0.2476; 0.7312 0.2584 0.9990; 0.7353 0.2542 0.4969; 0.4813 0.9925 0.9979; 0.4823 0.9898 0.5010; 0.5155 0.7552 0.7498; 0.5101 0.7555 0.2462; 0.4852 0.4913 0.9983; 0.4871 0.4870 0.5030; 0.5157 0.2554 0.7493; 0.5157 0.2584 0.2498; 0.2659 0.9875 0.7532; 0.2660 0.9946 0.2532; 0.2357 0.7572 0.0031; 0.2346 0.7562 0.4999; 0.2650 0.4891 0.7485; 0.2744 0.4989 0.2556; 0.2376 0.2628 0.0003; 0.2366 0.2558 0.4986", "O": "0.8612 0.8491 0.8699; 0.8818 0.8461 0.6282; 0.8619 0.8593 0.3804; 0.8675 0.8440 0.1339; 0.9319 0.5843 0.8136; 0.8148 0.5862 0.5669; 0.9353 0.5890 0.3188; 0.8138 0.5871 0.0629; 0.8649 0.3512 0.8727; 0.8836 0.3532 0.6223; 0.8707 0.3560 0.3725; 0.8865 0.3656 0.1225; 0.9286 0.0867 0.7870; 0.8137 0.0830 0.5569; 0.7948 0.0925 0.0723; 0.6137 0.8914 0.8721; 0.6329 0.8905 0.6208; 0.6082 0.8877 0.3722; 0.6245 0.8908 0.1193; 0.6813 0.6541 0.8178; 0.5669 0.6555 0.5710; 0.6847 0.6604 0.3164; 0.5672 0.6563 0.0704; 0.6139 0.3918 0.8729; 0.6347 0.3888 0.6238; 0.6192 0.3926 0.3741; 0.6343 0.3922 0.1248; 0.6801 0.1561 0.8199; 0.5670 0.1563 0.5704; 0.6824 0.1554 0.3196; 0.5564 0.1624 0.0683; 0.3678 0.8534 0.8757; 0.3836 0.8540 0.6251; 0.3624 0.8569 0.3751; 0.3847 0.8603 0.1255; 0.4318 0.5897 0.8207; 0.3170 0.5875 0.5691; 0.4372 0.5916 0.3262; 0.3238 0.5965 0.0766; 0.3662 0.3567 0.8722; 0.3852 0.3531 0.6240; 0.3717 0.3562 0.3754; 0.3844 0.3592 0.1250; 0.4298 0.0898 0.8191; 0.3158 0.0878 0.5699; 0.4345 0.0900 0.3210; 0.3101 0.0885 0.0689; 0.1270 0.8812 0.8702; 0.1336 0.8888 0.6291; 0.1127 0.8926 0.3839; 0.1426 0.8841 0.1371; 0.1809 0.6484 0.8258; 0.0673 0.6569 0.5727; 0.1845 0.6633 0.3196; 0.0602 0.6670 0.0646; 0.1168 0.3907 0.8735; 0.1341 0.3889 0.6244; 0.1270 0.4086 0.3797; 0.1399 0.4204 0.1241; 0.1770 0.1508 0.8273; 0.0689 0.1567 0.5654; 0.1891 0.1716 0.3160; 0.0720 0.1966 0.0734", "Cl": "0.9509 0.0828 0.2939"}}, "notes_on_the_results": {"doubts": ["In every method the tetragonal cell has distorted with the cell's own period, and only 19 to 77% of the Hf and Zr that could have eight bonds keep them. That can halve its permittivity.", "The methods disagree widely on the tetragonal phase's mean static permittivity: from 27.8 to 50.6."]}, "run_times": ["one phase's search with PET-MAD, and its r²SCAN+rVV10 relaxations in our DFT code, 6 runs (96 atoms): 610 to 2,565 s each on 8 vCPUs (AMD EPYC, Intel Xeon).", "r²SCAN+rVV10 relaxations and responses to fields and strains, for 3 phases, in our DFT code (96 atoms): 2,645 s on 16 vCPUs (AMD EPYC).", "the phases relaxed again in r²SCAN, in our DFT code, with steps from PET-MAD (96 atoms): 409 s on 8 vCPUs (Intel Xeon).", "r²SCAN relaxations and responses to fields and strains, for 3 phases, in our DFT code (96 atoms): 2,135 s on 16 vCPUs (AMD EPYC).", "the phases relaxed again in PBEsol, in our DFT code, with steps from PET-MAD (96 atoms): 211 s on 8 vCPUs (AMD EPYC).", "PBEsol relaxations and responses to fields and strains, for 3 phases, in our DFT code (96 atoms): 1,171 s on 16 vCPUs (AMD EPYC).", "the phases relaxed again in LDA, in our DFT code, with steps from PET-MAD (96 atoms): 389 s on 8 vCPUs (Intel Xeon).", "LDA relaxations and responses to fields and strains, for 3 phases, in our DFT code (96 atoms): 953 s on 16 vCPUs (AMD EPYC).", "HSE06 relaxations and responses to fields and strains, for 3 phases, in our DFT code (96 atoms): 370 s on one H100."]}